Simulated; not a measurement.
{"formula": "ScZnGa", "space_group": "P6_3mc", "property": "optical response and colour of a metal", "method": {"name": "r²SCAN", "program": "dft", "known_error": "In our tests on 21 metals, its reflectance near 633 nm missed the measured one by 4 percentage points in the median, but by 19 to 28 in copper, TiN and AuAl₂, and in an earlier test by 38 in VN."}, "notes": ["The spectrum is that of independent particles, without local fields or spin–orbit coupling. The free electrons' damping isn't calculated, but taken as 0.1 eV. The transitions between bands are smeared by 0.1 eV, and their lifetimes, which would smooth peaks and dips, are left out.", "A reflectance is a flat surface's at normal incidence, and the colour is that of its mirror reflection in daylight. They and ε are means over polarisations. The film is free-standing and has that mean ε, and the sunlight is AM1.5G. The sphere is far smaller than the wavelength, and a value for a range is a mean over photon energy. The dip is the lowest clear local minimum from 390 to 750 nm, and its place is only rough.", "The lowest plasmon is taken as the first energy at which ε₁ rises through zero with an ε₂ under 2, or under 5 if that zero is sharp. The strongest peak of energy loss can lie far higher. Over 8 eV ε₁ often grazes zero, so the plasmon can be many eV wide, and another zero could have counted. Its energy hasn't been tested against measurement."], "values": {"unscreened_plasma_energy_of_free_electrons_eV": 2.47, "least_unscreened_plasma_energy_over_polarisations_eV": 1.64, "polarisation_of_plasmon_and_onset": "across c", "lowest_plasmon_eV": 14.19, "interband_onset_eV": null, "reflectance_percent": {"450 nm": 46, "550 nm": 51, "633 nm": 58, "650 nm": 60}, "permittivity_at_633_nm": {"ε1": -4.0, "ε2": 21}, "dip_in_reflectance": {"wavelength_nm": 390, "reflectance_percent": 43}, "interband_ε2": {"0.5 eV": 4.5, "0.75 eV": 6.4, "1 eV": 32, "1.25 eV": 25, "1.5 eV": 54, "2 eV": 20, "3 eV": 13, "5 eV": 13}, "plasmonic_quality_−ε1/ε2_at_633_nm": 0.19, "colour_CIELAB": {"L*": 77, "a*": 3, "b*": 6, "C*": 7}, "sunlight_absorbed_by_an_opaque_piece_percent": 45, "daylight_through_a_10_nm_film_percent": 27, "width_of_hyperbolic_range_eV": 0.02, "absorption_of_a_small_sphere_in_water_um2_per_um3": {"400 to 700 nm": 15, "700 to 1350 nm": 2.9}, "mean_interband_ε2_from_800_to_2500_nm": 24}, "structure": {"cell": {"a": 4.252, "c": 6.652}, "sites": [["Sc", "2a", 0, 0, 0], ["Zn", "2b", "1/3", "2/3", 0.205], ["Ga", "2b", "1/3", "2/3", 0.7871]], "relaxed_in": "r²SCAN", "starting_structure": "a calculated one, made by putting other elements into a structure from the Materials Project or the Crystallography Open Database and relaxing it with the learned potential PET-OMat"}, "ground_state": {"method": "r²SCAN", "program": "dft", "energy_above_hull_meV_per_atom": 0, "magnetic_order": "none"}, "notes_on_the_results": {"notes": ["The free electrons' plasma energy is 2.47 eV (2.8 across c and 1.6 along c). The plasmon is given for light polarised across c, where the crystal conducts best. That polarisation's ε₁ first rises through zero at 0.49 eV, but with an ε₂ of 13 that is too damped to count as a plasmon. The lowest zero that is sharp, or has little loss, is the plasmon at 14.19 eV.", "Up to 8 eV, the mean ε₂ of the transitions between bands has a local peak of 54 at 1.5 eV. For light polarised across c, the ε₂ of the transitions between bands is already over 1 at 0.3 eV, the lowest energy that is looked at, so no onset is given. A clear window, in which it stays under 1 just above the plasmon, is looked for only where the plasmon lies under 5 eV.", "At 633 nm, by axis, ε is −0.33 + 20i across c and −11 + 24i along c. Depending on the polarisation, it reflects 54% across c and 67% along c, a contrast of 13 points.", "The absorption of a small sphere of it in water has no strong, clear peak between 0.5 and 5 eV, but rises to 44 μm² per μm³ by 5 eV. The sphere's plasmon needs ε₁ near −3.5 and a small ε₂.", "From 2.00 eV to 3.05 eV, ε₁ is negative for one polarisation and positive for another, and that is the widest of several such stretches. But to count as hyperbolic it has to be larger in size than ε₂ in both, and no such range is 0.05 eV wide. Within that stretch it comes nearest at 2.48 eV, where ε is 4.3 + 13i across c and −4.7 + 15i along c."]}, "run_times": {"this_property": ["r²SCAN single point with independent-particle optics (6 atoms, 700 k-points, 79 bands, k·p interpolation between the k-points): 43 s on 4 vCPUs (AMD EPYC)."]}}